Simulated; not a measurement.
{"formula": "MgPtAu2O4", "space_group": "P2/m", "property": "surface energy and band edges", "of": {"face": "(1 0 1)", "terminations": ["O, with Pt (out of PtAu) at 0.21 Å and O at 0.42 Å beneath it as cut", "Au (out of PtAu), with O at 1.57 Å beneath it as cut"]}, "method": {"name": "r²SCAN on a slab", "program": "dft"}, "notes": ["The cut isn't flat, but goes round some atoms.", "The cut breaks 6.8 Au–O (2.05 to 2.06 Å), 3.4 Mg–O (2.09 Å) and 3.4 Pt–O (2.03 Å) bonds per nm², for the two new faces together.", "The slab's two sides differ, so its energy and stress are their means, and any pair of numbers is in the order of the terminations.", "The slab is bare and stoichiometric. A learned potential (PET-OMat) chose its cut.", "The values leave out spin–orbit coupling."], "caution": "Some of these results are doubtful; see the notes after them.", "structure": {"cell": {"a": 5.358, "b": 3.121, "c": 6.373, "beta": 106.46}, "sites": [["Mg", "1a", 0, 0, 0], ["Pt", "1e", 0.5, 0.5, 0], ["Au", "1f", 0, 0.5, 0.5], ["Au", "1g", 0.5, 0, 0.5], ["O", "2m", 0.3981, 0, 0.1625], ["O", "2n", 0.115, 0.5, 0.8354]], "relaxed_in": "r²SCAN", "starting_structure": "a calculated one, made by putting other elements into a structure from the Materials Project or the Crystallography Open Database and relaxing it with the learned potential PET-OMat", "slab": {"atoms": 40, "thickness_A": 17.4, "surface_cell": {"a": 3.12, "b": 9.42, "gamma": 90.0}}}, "values": {"mean_surface_energy_J_per_m2": null, "ionisation_energy_eV": null, "electron_affinity_eV": null}, "ground_state": {"method": "r²SCAN", "program": "dft", "energy_above_hull_meV_per_atom": 0, "magnetic_order": "none"}, "notes_on_the_results": {"notes": ["As cut, the slab seems to have an electric field inside, from a polar cut or from charge that passes between its sides, and it wasn't relaxed. Another termination of this face needn't have one. Such a field tilts a slab's levels, and makes its energy depend on its thickness. So its figures are unreliable, and none is given as a value.", "The remaining notes are on the crystal's structure and ground state.", "In r²SCAN, a gap as narrow as this crystal's is often half the real one, or less."], "on_the_method": {"known_error": "None applies, since it gives no value."}}, "run_times": {"this_property": ["The learned potential PET-OMat, first guess at the structure, which DFT may not use (8 atoms): 7 s on 4 vCPUs (AMD EPYC).", "The learned potential PET-OMat, screening and relaxations of candidate slabs, 4 runs (at most 128 atoms): from 87 s (1 face) to 12 min (14 faces) on 16 vCPUs (AMD EPYC), summing to 18 min.", "r²SCAN relaxation in a fixed cell, 6 runs (cell with vacuum): from 28 s (32 atoms, 16 k-points, 6 steps) to 2.1 min (64 atoms, 48 k-points, 5 steps) on 16 vCPUs (AMD EPYC), summing to 6.5 min.", "r²SCAN single point, 16 runs: from 16 s (8 atoms, 1,872 k-points) to 3.1 min (64 atoms, 108 k-points, cell with vacuum) on 16 vCPUs (AMD EPYC), summing to 16 min.", "r²SCAN single point, 3 runs: from 14 s (8 atoms, 315 k-points) to 20 s (16 atoms, 162 k-points) on 4 vCPUs (AMD EPYC), summing to 48 s.", "HSE06 single point with band energies (8 atoms, 144 k-points, bands at 7 k-points): 21 s on 16 vCPUs (AMD EPYC).", "HSE06 single point (8 atoms, 144 k-points): 40 s on 16 vCPUs (AMD EPYC).", "r²SCAN single point with band energies, 2 runs (8 atoms, bands at 1 k-point): 10 s (144 k-points) and 10 s (180 k-points) on 4 vCPUs (AMD EPYC).", "HSE06 single point, 2 runs (cell with vacuum): 1.7 min (32 atoms, 12 k-points) and 3.3 min (48 atoms, 14 k-points) on 16 vCPUs (AMD EPYC).", "Together these used 13 vCPU-hours.", "These runs were for 4 cuts of its faces together."]}}